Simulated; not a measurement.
{"formula": "ZnS", "space_group": "P6_3mc", "property": "the elastic constants, and the bulk, shear and Young's moduli", "method": {"name": "small strains, starting from the crystal as relaxed in PBEsol", "program": "our DFT code", "run_in": "PBEsol", "as_run": ["Our DFT code strained the relaxed crystal, in PBEsol."], "in_general": "The cell is strained slightly along each independent direction, its atoms are relaxed, and the elastic constants are read from the stresses, in the ground state's own method and magnetic order. The moduli are Hill's means for a dense polycrystal at 0 K. They say how a perfect crystal gives at first, and nothing of when it yields or breaks. Our DFT code, VASP or ABINIT gives the forces and stresses, and our own scripts fit the constants to them. Outside our DFT code they also relax the atoms, and they correct VASP's stress for its cutoff."}, "notes": ["Our DFT code strained the relaxed crystal, in PBEsol."], "values": {"bulk_modulus_in_GPa": 79, "shear_modulus_in_GPa": 34, "Young's_modulus_in_GPa": 89}, "structure": {"cell": {"a": 3.782, "c": 6.206}, "sites": [["Zn", "2b", "1/3", "2/3", 0], ["S", "2b", "1/3", "2/3", 0.3743]], "relaxed_in": "PBEsol", "starting_structure": "a measured one from the Crystallography Open Database"}, "notes_on_the_results": {"notes": ["Elastic constants in GPa (atoms relaxed under strains of about 1%, x along a and y in the plane of a and b): C₁₁ = 127, C₁₂ = 59.6, C₁₃ = 46.3, C₃₃ = 150, C₄₄ = 28.6.", "A polycrystal, by Hill's mean: bulk modulus 78.6 GPa, shear modulus 34.1 GPa, Young's modulus 89.4 GPa, Poisson's ratio 0.31."]}, "run_times": {"this_calculation": ["Our DFT code, PBEsol relaxation in a fixed cell for the elastic constants, 4 runs (4 atoms, 320 k-points, 3 steps): 4 to 24 s each on 4 vCPUs (Intel Xeon), summing to 54 s."]}}